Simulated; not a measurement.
{"series": "Wet etching by H₃PO₄, with 4 further water molecules: Si–NHSiH₃, with OH or F on the centre", "what_changes": "the number of F groups on the centre", "about": "These values are gathered from the members' own records, and the series may have further members that aren't given here. A pair of members is compared in the methods that have both. The methods disagree on it if two put it in opposite orders, each by more than any stated margin, and it's otherwise too close to tell if one is within that margin. Signs are counted likewise. A percentage is null where the mean size is within the margin. Agreement between methods doesn't show that they're right.", "quantities": [{"quantity": "the free-energy barrier at 25 °C, in kJ/mol, as the largest rise from the separate reactants, their complex or an intermediate", "methods_and_checks": ["Each cluster is a free molecule, whose name gives the bond that breaks after a dash, or as atoms 1 and 2 of its SMILES, and one step's rate isn't a film's etch rate. The functionals' values are def2-TZVPD single points by PySCF 2.15.1, in SMD water unless another continuum is named, on B3LYP-D4's structures, which a learned potential proposed, and with B3LYP-D4's vibrations. Any CCSD(T) is Psi4 1.11's DLPNO, with MP2's correction to the basis limit and ωB97M-V's solvation. The separate reactants are the cluster alone, and the etchant with its waters, each at 1 mol/L but for water, which is pure. Every method's barrier is along the path whose top is the lowest found by ωB97M-V, though it may start from a minimum beside that path, and every method's highest free energy is on that same path, which needn't be the lowest by the other methods. These calculations missed their check against measurements. ωB97M-V's barriers are 13 kJ/mol (17%) off on average for molecules in water, and order 49 of 53 clearly different pairs rightly, but its differences are about as far off as the measured ones are large. Against films' etch rates it's 27 kJ/mol (30%) off for Si, Ge and their compounds, and 44 (54%) too low for metals' oxides. It orders only 24 of 35 clear pairs of films rightly, and wrongly makes nitride faster than silica in dilute HF, and Ge slower than Si in H₂O₂."], "members": [{"member": "Si(OH)₃–NHSiH₃", "note": "Associative.", "ωB97M-V": 38.5, "PBE0-D3(BJ)": 39.7, "r²SCAN-D4": 35.8, "LC-ωPBE-D3(BJ)": 40.2, "ωB97M-V in C-PCM": 37.0}, {"member": "SiF₃–NHSiH₃", "note": "Associative. Its record lists a doubt.", "ωB97M-V": 47.7, "PBE0-D3(BJ)": 42.6, "r²SCAN-D4": 40.7, "LC-ωPBE-D3(BJ)": 50.1, "ωB97M-V in C-PCM": 52.8}], "agreement": {"margin": 4.0, "all methods": {"on_each_member's_sign": {"agree": 2, "disagree": 0}, "on_each_pair's_order": {"agree": 0, "disagree": 0, "too_close_to_tell": 1}}, "PBE0-D3(BJ) against ωB97M-V": {"on_each_member's_sign": {"agree": 2, "disagree": 0}, "on_each_pair's_order": {"agree": 0, "disagree": 0, "too_close_to_tell": 1}, "mean_difference": -1.95, "mean_absolute_difference_as_percent_of_the_mean_size": 7.3, "mean_absolute_difference_in_changes_between_members_as_percent_of_their_mean_size": 68.5}, "r²SCAN-D4 against ωB97M-V": {"on_each_member's_sign": {"agree": 2, "disagree": 0}, "on_each_pair's_order": {"agree": 1, "disagree": 0}, "mean_difference": -4.85, "mean_absolute_difference_as_percent_of_the_mean_size": 11.3, "mean_absolute_difference_in_changes_between_members_as_percent_of_their_mean_size": 46.7}, "LC-ωPBE-D3(BJ) against ωB97M-V": {"on_each_member's_sign": {"agree": 2, "disagree": 0}, "on_each_pair's_order": {"agree": 1, "disagree": 0}, "mean_difference": 2.05, "mean_absolute_difference_as_percent_of_the_mean_size": 4.8, "mean_absolute_difference_in_changes_between_members_as_percent_of_their_mean_size": 7.6}, "ωB97M-V in C-PCM against ωB97M-V": {"on_each_member's_sign": {"agree": 2, "disagree": 0}, "on_each_pair's_order": {"agree": 1, "disagree": 0}, "mean_difference": 1.8, "mean_absolute_difference_as_percent_of_the_mean_size": 7.7, "mean_absolute_difference_in_changes_between_members_as_percent_of_their_mean_size": 71.7}}}, {"quantity": "the path's highest free energy above the separate reactants at 25 °C, in kJ/mol", "methods_and_checks": ["Each cluster is a free molecule, whose name gives the bond that breaks after a dash, or as atoms 1 and 2 of its SMILES, and one step's rate isn't a film's etch rate. The functionals' values are def2-TZVPD single points by PySCF 2.15.1, in SMD water unless another continuum is named, on B3LYP-D4's structures, which a learned potential proposed, and with B3LYP-D4's vibrations. Any CCSD(T) is Psi4 1.11's DLPNO, with MP2's correction to the basis limit and ωB97M-V's solvation. The separate reactants are the cluster alone, and the etchant with its waters, each at 1 mol/L but for water, which is pure. Every method's barrier is along the path whose top is the lowest found by ωB97M-V, though it may start from a minimum beside that path, and every method's highest free energy is on that same path, which needn't be the lowest by the other methods. These calculations missed their check against measurements. ωB97M-V's barriers are 13 kJ/mol (17%) off on average for molecules in water, and order 49 of 53 clearly different pairs rightly, but its differences are about as far off as the measured ones are large. Against films' etch rates it's 27 kJ/mol (30%) off for Si, Ge and their compounds, and 44 (54%) too low for metals' oxides. It orders only 24 of 35 clear pairs of films rightly, and wrongly makes nitride faster than silica in dilute HF, and Ge slower than Si in H₂O₂."], "members": [{"member": "Si(OH)₃–NHSiH₃", "ωB97M-V": 38.5, "PBE0-D3(BJ)": 39.7, "r²SCAN-D4": 35.8, "LC-ωPBE-D3(BJ)": 40.2, "ωB97M-V in C-PCM": 37.0}, {"member": "SiF₃–NHSiH₃", "ωB97M-V": 21.5, "PBE0-D3(BJ)": 23.1, "r²SCAN-D4": 17.8, "LC-ωPBE-D3(BJ)": 22.9, "ωB97M-V in C-PCM": 25.9}], "agreement": {"margin": 4.0, "all methods": {"on_each_member's_sign": {"agree": 2, "disagree": 0}, "on_each_pair's_order": {"agree": 1, "disagree": 0}}, "PBE0-D3(BJ) against ωB97M-V": {"on_each_member's_sign": {"agree": 2, "disagree": 0}, "on_each_pair's_order": {"agree": 1, "disagree": 0}, "mean_difference": 1.4, "mean_absolute_difference_as_percent_of_the_mean_size": 4.7, "mean_absolute_difference_in_changes_between_members_as_percent_of_their_mean_size": 2.4}, "r²SCAN-D4 against ωB97M-V": {"on_each_member's_sign": {"agree": 2, "disagree": 0}, "on_each_pair's_order": {"agree": 1, "disagree": 0}, "mean_difference": -3.2, "mean_absolute_difference_as_percent_of_the_mean_size": 10.7, "mean_absolute_difference_in_changes_between_members_as_percent_of_their_mean_size": 5.9}, "LC-ωPBE-D3(BJ) against ωB97M-V": {"on_each_member's_sign": {"agree": 2, "disagree": 0}, "on_each_pair's_order": {"agree": 1, "disagree": 0}, "mean_difference": 1.55, "mean_absolute_difference_as_percent_of_the_mean_size": 5.2, "mean_absolute_difference_in_changes_between_members_as_percent_of_their_mean_size": 1.8}, "ωB97M-V in C-PCM against ωB97M-V": {"on_each_member's_sign": {"agree": 2, "disagree": 0}, "on_each_pair's_order": {"agree": 1, "disagree": 0}, "mean_difference": 1.45, "mean_absolute_difference_as_percent_of_the_mean_size": 9.8, "mean_absolute_difference_in_changes_between_members_as_percent_of_their_mean_size": 34.7}}}, {"quantity": "the free energy of the whole reaction with the neutral reagent, between separate molecules with no explicit water at 25 °C, in kJ/mol", "methods_and_checks": ["Each cluster is a free molecule, whose name gives the bond that breaks after a dash, or as atoms 1 and 2 of its SMILES, and one step's rate isn't a film's etch rate. The functionals' values are def2-TZVPD single points by PySCF 2.15.1, in SMD water unless another continuum is named, on B3LYP-D4's structures, which a learned potential proposed, and with B3LYP-D4's vibrations. Any CCSD(T) is Psi4 1.11's DLPNO, with MP2's correction to the basis limit and ωB97M-V's solvation. The separate reactants are the cluster alone, and the etchant with its waters, each at 1 mol/L but for water, which is pure.", "Against eight measured equilibria, ωB97M-V's net reactions are 28 kJ/mol (109%) too favourable for the four in which HF replaces a borate's OH, and 6 (47%) off on average for the rest."], "members": [{"member": "Si(OH)₃–NHSiH₃", "ωB97M-V": -30.0, "PBE0-D3(BJ)": -28.2, "r²SCAN-D4": -32.0, "LC-ωPBE-D3(BJ)": -28.0, "CCSD(T)": -30.6, "ωB97M-V in C-PCM": -35.9}, {"member": "SiF₃–NHSiH₃", "ωB97M-V": -6.0, "PBE0-D3(BJ)": -4.5, "r²SCAN-D4": -9.4, "LC-ωPBE-D3(BJ)": -3.5, "CCSD(T)": -8.1, "ωB97M-V in C-PCM": -10.7}], "agreement": {"margin": 4.0, "all methods": {"on_each_member's_sign": {"agree": 1, "disagree": 0, "too_close_to_tell": 1}, "on_each_pair's_order": {"agree": 1, "disagree": 0}}, "PBE0-D3(BJ) against ωB97M-V": {"on_each_member's_sign": {"agree": 2, "disagree": 0}, "on_each_pair's_order": {"agree": 1, "disagree": 0}, "mean_difference": 1.65, "mean_absolute_difference_as_percent_of_the_mean_size": 9.2, "mean_absolute_difference_in_changes_between_members_as_percent_of_their_mean_size": 1.3}, "r²SCAN-D4 against ωB97M-V": {"on_each_member's_sign": {"agree": 2, "disagree": 0}, "on_each_pair's_order": {"agree": 1, "disagree": 0}, "mean_difference": -2.7, "mean_absolute_difference_as_percent_of_the_mean_size": 15.0, "mean_absolute_difference_in_changes_between_members_as_percent_of_their_mean_size": 5.8}, "LC-ωPBE-D3(BJ) against ωB97M-V": {"on_each_member's_sign": {"agree": 1, "disagree": 0, "too_close_to_tell": 1}, "on_each_pair's_order": {"agree": 1, "disagree": 0}, "mean_difference": 2.25, "mean_absolute_difference_as_percent_of_the_mean_size": 12.5, "mean_absolute_difference_in_changes_between_members_as_percent_of_their_mean_size": 2.1}, "CCSD(T) against ωB97M-V": {"on_each_member's_sign": {"agree": 2, "disagree": 0}, "on_each_pair's_order": {"agree": 1, "disagree": 0}, "mean_difference": -1.35, "mean_absolute_difference_as_percent_of_the_mean_size": 7.5, "mean_absolute_difference_in_changes_between_members_as_percent_of_their_mean_size": 6.2}, "ωB97M-V in C-PCM against ωB97M-V": {"on_each_member's_sign": {"agree": 2, "disagree": 0}, "on_each_pair's_order": {"agree": 1, "disagree": 0}, "mean_difference": -5.3, "mean_absolute_difference_as_percent_of_the_mean_size": 29.4, "mean_absolute_difference_in_changes_between_members_as_percent_of_their_mean_size": 5.0}}}]}